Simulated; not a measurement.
{"formula": "Mg3TeSe2", "space_group": "Cc", "property": "point defect", "of": {"defect": "interstitial Se"}, "method": {"name": "r²SCAN+rVV10 supercell at one k-point, searched from several starting structures in PBEsol, corrected for its size, and set against HSE06's band edges", "program": "VASP 6.6.1, with our DFT code for the band edges and the permittivity, and pydefect 0.10.1 for the correction", "known_error": "This sort of defect wasn't checked systematically, but donors' levels deeper than 0.1 eV were 0.4 eV from measured ones on average, and anion vacancies' 0.6 eV; formation energies were 0.5 eV off for Schottky and Frenkel pairs, nearly all in halides, and a like calculation of neutral oxygen vacancies was 0.8 eV off."}, "notes": ["Charges from +2 to −2 were calculated, in a supercell of 48 atoms whose images lie 11.4 Å apart. There, at one mean-value k-point, away from Γ, VASP relaxed 16 defect structures with PBEsol, and then, with r²SCAN+rVV10, the best at each charge that the defect held. A relaxation stops, often at its first step in the second functional, once it is predicted to gain under 4 meV more in the first or 8 meV in the second, and that gain is counted. One that runs out of steps may have up to 50 meV left. The size correction (after Kumagai and Oba) uses a static permittivity of 6.9 to 7.0 by axis.", "The remaining notes are on the crystal's structure and ground state.", "The gap in r²SCAN+rVV10 is typically 20 to 30% too narrow, by our tests.", "With spin–orbit coupling a gap in r²SCAN+rVV10 is usually too narrow, so it needn't be nearer the real one than the gap without."], "caution": "Some of these results are doubtful; see the notes after them.", "structure": {"cell": {"a": 7.461, "b": 12.939, "c": 7.452, "beta": 109.3}, "sites": [["Mg", "4a", 0, 0.0824, 0], ["Mg", "4a", 0.0262, 0.239, 0.5018], ["Mg", "4a", 0.031, 0.4057, 0.0222], ["Te", "4a", 0.3934, 0.086, 0.1308], ["Se", "4a", 0.3928, 0.2544, 0.6339], ["Se", "4a", 0.3947, 0.4175, 0.1332]], "relaxed_in": "r²SCAN+rVV10", "starting_structure": "a calculated one from the Alexandria database"}, "values": {"host_band_gap_eV": 3.24, "stable_charges": [2, 1, 0, -2], "transition_levels": [{"charges": "+2/+1", "above_valence_band_eV": 0.56, "below_conduction_band_eV": 2.68}, {"charges": "+1/0", "above_valence_band_eV": 0.69, "below_conduction_band_eV": 2.55}, {"charges": "0/-2", "above_valence_band_eV": 2.6, "below_conduction_band_eV": 0.65}], "formation_energy_with_fermi_level_at_valence_band_top_eV": {"+2": 1.07, "+1": 1.63, "0": 2.32, "-1": 5.04, "-2": 7.52}, "formation_energy_with_fermi_level_in_mid_gap_eV": 2.32, "growth_for_these_energies": {"favours_the_defect": "most", "chemical_potentials_from_elements_at_0_K_eV": {"Se": -0.98}, "in_equilibrium_with": ["the phases into which the crystal would decompose, in its place", "solid MgSe from the Materials Project", "solid MgTe from the Materials Project", "solid MgTe₂ from the Materials Project"]}, "opposite_growth": {"chemical_potentials_from_elements_at_0_K_eV": {"Se": -2.95}, "in_equilibrium_with": ["the phases into which the crystal would decompose, in its place", "elemental Mg", "solid MgSe from the Materials Project"], "adds_to_formation_energy_eV": 1.97}, "unpaired_electrons": {"+2": 0, "+1": 1, "0": 0, "-2": 0}, "capture_of_a_carrier": {"charge_before": -2, "captures": "hole", "zero_phonon_line_eV": 2.48, "relaxation_energy_eV": 0.67, "mean_phonon_energy_meV": 22, "huang_rhys_factor": 29.9, "classical_barrier_to_nonradiative_capture_eV": 1.23, "emission_peak_if_radiative_eV": 1.81, "emission_width_at_300_K_eV": 0.45}}, "ground_state": {"method": "r²SCAN+rVV10", "program": "our DFT code", "energy_above_hull_meV_per_atom": 27, "magnetic_order": "none"}, "notes_on_the_results": {"notes": ["Aligned by the mean electrostatic potential, HSE06's valence-band top lies 0.30 eV below r²SCAN+rVV10's, and its conduction-band bottom 0.01 eV above r²SCAN+rVV10's, whose gap is 2.93 eV with the supercell's settings. These values leave out spin–orbit coupling, which narrows the ground state's gap by 0.13 eV. Unless it is said below, a deep level stays put while those edges move, so its depth changes by that edge's shift.", "The level (0/−2) takes more than one electron at once (negative U), and there the charge −1 lies 0.12 eV higher.", "At a charge of −2, it has 4 Mg at 2.44 to 2.48 Å. At a charge of 0, it has 3 Mg at 2.51 to 2.78 Å and 1 Te at 2.57 Å, and one Te atom has moved 1.3 Å away from it. At a charge of +1, with one unpaired electron and 54% of the atoms' spin on one Te, it has 1 Te at 2.55 Å and 3 Mg at 2.57 to 2.81 Å, and one Te atom has moved 1.5 Å away from it. At a charge of +2, it has 2 Te at 2.61 Å and 1 Mg at 2.75 Å, and one Mg atom has moved 1.9 Å away from it.", "These energies put the crystal 27 meV per atom above its competing phases of other formulas, which is within the functional's error, so it is taken as level with them, which narrows the chemical potentials' range or fixes them. From its element at 0 K, whatever else that would form, it costs 0.98 eV less.", "At a charge of −2 the defect can capture a hole from the valence-band top, which frees 2.48 eV. The atoms then move, by 5.2 amu^½ Å in mass-weighted distance, and give 0.67 eV to phonons, so the emission peaks at 1.81 eV. Of that relaxation, 0.15 eV is the correction for the cell's size, mostly for the ions' polarisation beyond it. The motion and its forces are only those within the cell. By the forces that set off that motion, the phonons' mean energy is 22 meV, and so the Huang–Rhys factor is 30. That makes the band 0.29 eV wide at half its height in the cold, and 0.45 eV at 300 K. The two states' parabolas cross 1.2 eV up, which is the classical barrier to capture without light. Any error in HSE06's gap passes into these energies. This capture is at the level (−1/−2), 2.48 eV above the valence-band top and 0.76 eV below the conduction-band bottom. That isn't among the levels above, since the state at a charge of −1 misses being stable by 0.12 eV where it comes nearest. In that state, with one unpaired electron and 82% of the atoms' spin on one Se and one Te, it has 4 Mg at 2.53 to 2.63 Å and 1 Te at 2.95 Å. Stiff modes rule the phonons' mean energy, so the Huang–Rhys factor is a lower bound. The hole is taken from its band's edge, though by this method it first traps itself in this crystal, by 0.22 eV, which would lower the zero-phonon line by as much. In our tests in GaN, this method's emission peaks were 0.15 to 0.9 eV too low.", "The charge +1 is stable by only 0.07 eV, which is within this method's error, so it may not be stable at all. Each charge's spin was chosen at a k-point that splits degenerate levels, and in PBEsol unless another came close there, so a higher one may be the true one. Only its likeliest places were calculated, so a lower one may have been missed. Only the nearest neighbours are listed, so longer bonds may be left out. HSE06 often makes so wide a gap too narrow, by a few tenths of an eV or, in the widest, by over 2 eV, so levels may lie further from one edge or both than is given, and one just inside the true gap may be missed. The edges' error also passes into the formation energies of charged states, and of those with a shallow or localised carrier."]}, "run_times": {"this_property": ["Our DFT code, r²SCAN single point, 2 runs (12 atoms): 14 s (3×3×3 k-mesh) and 37 s (5×5×5 k-mesh) on 4 vCPUs (AMD EPYC).", "Our DFT code, r²SCAN single point with band energies (12 atoms, 3×3×3 k-mesh, bands at 77 k-points): 17 s on 16 vCPUs (AMD EPYC).", "Our DFT code, r²SCAN single point with band energies, 2 runs (12 atoms): 19 s (3×3×3 k-mesh, bands at 10 k-points) and 27 s (4×4×4 k-mesh, bands at 4 k-points) on 4 vCPUs (AMD EPYC).", "Our DFT code, HSE06 single point with band energies (12 atoms, 3×3×3 k-mesh, bands at 2 k-points): 2.1 min on 16 vCPUs (AMD EPYC).", "Our DFT code, r²SCAN DFPT Γ-point phonons, permittivity and Born charges with their ground state (12 atoms, 3×3×3 k-mesh, further k-points of its own for the field's response): 74 s on 16 vCPUs (AMD EPYC).", "pydefect, finite-size charge corrections, 17 runs: 2 to 3 s each on 4 vCPUs (AMD EPYC), summing to 46 s.", "Its runs, timed or not, include those on the perfect crystal, and any on an element, but not those behind its hull of competing phases."]}}